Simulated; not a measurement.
{"material": "amorphous SiO₂/largely crystalline HfO₂ with an oxide layer of 50% Ge and 50% V, at 3.6×10¹⁴ cations/cm²", "family": "thinner and thicker dipole layers between amorphous silica and largely crystalline hafnia", "design": {"dopant": "V", "codopant": "Ge", "share": 50, "cations": 4}, "added_cations_1e14_per_cm2": {"Ge": 1.81, "V": 1.81}, "method": "Learned potentials made this structure. NEP89 quenched the two films, and PET-MAD relaxed them, and then, with every mass set to 25 u, melted the middle of the stack at 5000 K, held it at 3200 K for 4.5 ps, cooled it to 1400 K in 9 ps and then to 100 K, and relaxed it. r²SCAN at 500 eV (PAW, Γ point, dipole correction) then relaxed it for up to 12 steps, towards 0.12 eV/Å. Atoms tagged 0 stayed where the potentials put them, and those tagged 2 moved as one body. The undoped stacks' and crystalline oxides' values were calculated beforehand in the DFT code, with the same PAW files. A threshold shift is the vacuum step of a blank, which is the same stack with a layer of HfO₂, less this stack's. The blank's layer has as many cations as this one. What HSE06 adds to the blank is taken from a blank with eight. No cell was tested for whether bonds still join the silica to the hafnia.", "check_against_measurements": "At this dose the method failed its check. With La, Al and Y, mean shifts from the blank were 0.165 V off, where predicting no shift gives 0.166, though the three came out in the measured order. From the stack with no layer, which wasn't the check's zero, they were 0.05 V off. The measured values were interpolated or scaled from other doses, and the other elements and quantities are unchecked at this one. No measured shift was compared for Ge. No measured shift was compared for V.", "limits": "There is no silicon channel, gate metal or fixed charge, and the layer was put at the interface by hand. The potentials have no explicit long-range electrostatics. PET-MAD's energies favour large dipoles more than r²SCAN's do, so it probably exaggerates differences between layers. The slab's free faces can set its gap. The melt's height is fixed by an assumed volume for each oxide, which the added thickness mostly repeats.", "note": "This is one small glass. Its step scatters from glass to glass by 0.6 to 1.2 V, depending on the layer, so only the mean of many is a prediction. A state's shares are as the DFT code divides it among the atoms, and another division would give other shares.", "zero_of_the_shifts": "The blank only adds HfO₂ to HfO₂, which should shift nothing, yet its vacuum step lies 0.21 ± 0.05 V from that of the stack with no layer, for an unknown cause. So the zero of these shifts is unsure by about that much, and those from the blank were mostly more negative than the measured ones. This layer's mean shift is negative from the blank and positive from the stack with no layer, so the calculation doesn't show which way it moves a threshold.", "threshold_shift_of_all_cells_V": {"mean": -0.14, "standard_error": 0.072, "cells": 121, "mean_from_the_stack_with_no_layer": 0.063}, "r2SCAN": {"vacuum_step_hafnia_less_silica_eV": -1.631, "slab_gap_eV": 2.449, "highest_filled_state_shares": {"O": 0.96, "Si": 0.02, "Hf": 0.02, "Ge": 0.0, "V": 0.0}, "lowest_empty_state_shares": {"O": 0.29, "Si": 0.01, "Hf": 0.01, "Ge": 0.0, "V": 0.68}, "threshold_shift_V": 0.24, "largest_force_left_eV_per_angstrom": 0.058, "dopants": {"Ge": {"effective_coordination_number": 4.43, "oxygen_bond_angstrom": 1.802, "share_of_its_oxygens_on_Si": 0.11, "share_of_its_oxygens_on_Hf": 0.89}, "V": {"effective_coordination_number": 3.86, "oxygen_bond_angstrom": 1.726, "share_of_its_oxygens_on_Si": 0.22, "share_of_its_oxygens_on_Hf": 0.78}}, "Si_O_Si_bridges": 45, "oxygens_on_one_Si": 6, "O_O_bonds": 0}, "structure_from_the_learned_potentials": {"cell_angstrom": [10.5, 10.5, 29.0], "elements": "O O O O O O O O O O Si O O Si O Si O Si Si Si O O Si O Si Si O O O O O O O O O Si Si Si Si O O O O Si Si Si Si O O O O O O Si O Si Si Si O Si Si O O O Si O O O O O O O O O Hf O O Hf O O O O Hf Hf O Hf Hf O O O O O O O Hf Hf Hf O O O Hf O O O O Hf O O O O O Hf Hf O O O O Hf O O O Hf Hf O O Hf Hf O O O Hf O Hf O O Hf Hf O Hf O Hf O O O O Ge V O O O V Ge O O O O O", "tags": "1111110101100110011011001100011111101000000011001010110101000101010000002122121222221111211211111221122111122212122222112121221122222111112122111111111111111", "positions_angstrom": [[2.139, 5.056, 11.95], [4.047, 6.613, 12.948], [9.186, 9.962, 11.109], [1.117, 0.503, 10.541], [10.106, 5.074, 11.391], [0.61, 4.566, 13.884], [4.453, 9.65, 7.161], [9.692, 0.249, 13.555], [8.537, 1.467, 6.712], [8.307, 6.816, 11.267], [3.719, 5.319, 12.0], [7.376, 3.233, 5.399], [0.946, 4.693, 7.401], [3.868, 2.579, 12.698], [5.643, 0.044, 10.911], [6.876, 3.673, 9.322], [5.668, 2.308, 6.924], [5.659, 0.071, 12.524], [1.606, 2.051, 10.706], [7.638, 4.477, 6.44], [7.641, 4.561, 10.404], [6.962, 2.111, 9.818], [7.037, 1.801, 6.184], [3.736, 7.984, 9.22], [0.084, 0.163, 14.884], [10.28, 10.263, 9.959], [4.227, 7.091, 6.813], [0.634, 2.072, 6.992], [2.06, 8.692, 7.294], [8.856, 8.347, 13.222], [4.6, 3.994, 12.303], [4.013, 5.727, 10.478], [7.224, 10.446, 12.918], [0.66, 2.801, 11.807], [8.574, 5.646, 13.719], [10.15, 5.696, 7.425], [8.085, 6.973, 12.88], [1.544, 3.213, 7.73], [5.978, 0.838, 9.571], [6.539, 0.26, 5.807], [0.088, 8.867, 9.126], [5.784, 6.479, 8.79], [7.687, 3.846, 7.938], [4.573, 2.698, 8.05], [5.216, 7.71, 12.689], [4.782, 6.996, 9.916], [0.469, 8.68, 7.544], [9.09, 5.178, 6.299], [5.543, 7.75, 11.1], [5.279, 3.87, 8.965], [4.891, 9.244, 13.108], [10.352, 9.984, 6.769], [3.084, 2.052, 11.357], [8.714, 9.87, 12.666], [9.738, 0.863, 8.899], [0.749, 4.351, 12.239], [5.798, 6.813, 7.182], [8.918, 5.568, 10.426], [4.536, 1.378, 9.006], [9.944, 0.983, 7.299], [3.575, 8.362, 7.631], [6.563, 7.161, 13.377], [6.461, 5.6, 6.353], [2.852, 3.044, 13.842], [6.073, 9.755, 7.024], [4.953, 1.42, 13.075], [9.519, 5.755, 8.918], [6.605, 8.215, 6.872], [3.15, 3.108, 7.389], [6.627, 10.364, 8.44], [1.504, 2.949, 9.318], [10.481, 7.232, 7.027], [4.642, 1.327, 21.784], [9.906, 7.862, 19.821], [1.14, 8.048, 23.173], [1.137, 9.302, 21.59], [7.992, 7.635, 18.026], [6.388, 5.463, 22.073], [5.417, 3.633, 15.35], [1.142, 6.576, 21.785], [6.388, 4.088, 23.543], [8.136, 9.304, 21.59], [9.889, 5.465, 22.073], [4.641, 2.796, 23.175], [2.881, 2.621, 19.546], [1.124, 3.8, 19.403], [9.683, 1.269, 18.03], [10.042, 10.471, 19.683], [8.139, 6.579, 21.783], [1.815, 10.053, 17.575], [6.405, 2.632, 19.882], [1.142, 4.05, 21.593], [6.464, 7.907, 19.942], [6.383, 10.393, 20.023], [3.107, 6.168, 17.878], [1.141, 9.044, 19.448], [3.004, 1.147, 18.114], [2.891, 1.648, 23.601], [2.889, 4.089, 23.551], [0.382, 8.099, 17.667], [8.114, 3.785, 19.474], [9.884, 1.65, 23.6], [2.891, 6.9, 23.601], [6.299, 5.226, 19.927], [1.169, 1.299, 14.68], [1.59, 3.035, 15.373], [7.924, 5.269, 18.084], [6.389, 9.34, 23.548], [8.14, 1.332, 21.774], [4.639, 6.578, 21.782], [2.835, 10.379, 19.922], [9.887, 0.214, 22.074], [4.644, 3.743, 19.56], [6.388, 6.897, 23.6], [9.889, 6.9, 23.599], [4.645, 9.303, 21.588], [4.636, 4.051, 21.592], [2.889, 0.214, 22.073], [2.81, 7.836, 19.229], [7.997, 2.404, 17.911], [1.138, 1.326, 21.79], [4.623, 8.886, 19.461], [4.641, 8.048, 23.173], [1.086, 2.315, 17.722], [2.89, 9.341, 23.542], [8.139, 2.798, 23.169], [6.423, 1.124, 18.46], [9.821, 3.59, 15.775], [8.139, 4.056, 21.587], [6.394, 1.647, 23.598], [8.138, 8.048, 23.174], [9.888, 4.091, 23.544], [6.392, 0.211, 22.072], [3.017, 5.147, 19.861], [1.115, 5.372, 18.112], [9.764, 6.446, 18.265], [8.192, 9.044, 19.51], [2.848, 4.586, 16.22], [1.139, 2.799, 23.177], [0.832, 9.193, 14.958], [2.89, 5.461, 22.078], [9.884, 9.341, 23.545], [9.949, 6.213, 16.07], [3.223, 2.037, 16.236], [9.822, 5.179, 19.92], [6.62, 6.562, 18.674], [4.301, 3.531, 16.454], [4.847, 2.362, 17.927], [4.693, 4.786, 17.812], [9.882, 2.721, 19.587], [9.703, 5.034, 14.95], [1.518, 8.664, 16.444], [2.742, 7.474, 16.378], [9.804, 0.45, 16.246], [5.028, 7.212, 18.113], [4.724, 10.333, 18.049], [8.001, 10.408, 18.065]]}, "structure_after_r2SCAN": {"cell_angstrom": [10.5, 10.5, 29.0], "elements": "O O O O O O O O O O Si O O Si O Si O Si Si Si O O Si O Si Si O O O O O O O O O Si Si Si Si O O O O Si Si Si Si O O O O O O Si O Si Si Si O Si Si O O O Si O O O O O O O O O Hf O O Hf O O O O Hf Hf O Hf Hf O O O O O O O Hf Hf Hf O O O Hf O O O O Hf O O O O O Hf Hf O O O O Hf O O O Hf Hf O O Hf Hf O O O Hf O Hf O O Hf Hf O Hf O Hf O O O O Ge V O O O V Ge O O O O O", "tags": "1111110101100110011011001100011111101000000011001010110101000101010000002122121222221111211211111221122111122212122222112121221122222111112122111111111111111", "positions_angstrom": [[2.178, 5.024, 11.967], [4.091, 6.585, 12.96], [9.255, 9.974, 11.147], [1.158, 0.498, 10.511], [10.138, 5.039, 11.38], [0.651, 4.536, 13.885], [4.453, 9.65, 7.161], [9.722, 0.218, 13.629], [8.537, 1.467, 6.712], [8.35, 6.788, 11.295], [3.753, 5.303, 11.999], [7.376, 3.233, 5.399], [0.946, 4.693, 7.401], [3.922, 2.566, 12.676], [5.667, 0.026, 10.907], [6.876, 3.673, 9.322], [5.668, 2.308, 6.924], [5.702, 0.047, 12.517], [1.636, 2.044, 10.696], [7.638, 4.477, 6.44], [7.654, 4.553, 10.406], [6.96, 2.111, 9.821], [7.037, 1.801, 6.184], [3.736, 7.984, 9.22], [0.177, 0.141, 14.912], [10.305, 10.267, 9.956], [4.227, 7.091, 6.813], [0.634, 2.072, 6.992], [2.06, 8.692, 7.294], [8.907, 8.329, 13.238], [4.649, 3.981, 12.278], [4.012, 5.731, 10.479], [7.268, 10.421, 12.91], [0.697, 2.772, 11.819], [8.633, 5.645, 13.77], [10.15, 5.696, 7.425], [8.132, 6.955, 12.904], [1.544, 3.213, 7.73], [5.978, 0.838, 9.571], [6.539, 0.26, 5.807], [0.088, 8.867, 9.126], [5.784, 6.479, 8.79], [7.687, 3.846, 7.938], [4.573, 2.698, 8.05], [5.254, 7.688, 12.691], [4.783, 6.996, 9.914], [0.469, 8.68, 7.544], [9.09, 5.178, 6.299], [5.563, 7.731, 11.1], [5.279, 3.87, 8.965], [4.936, 9.224, 13.113], [10.352, 9.984, 6.769], [3.117, 2.05, 11.345], [8.767, 9.855, 12.694], [9.738, 0.863, 8.899], [0.78, 4.326, 12.238], [5.798, 6.813, 7.182], [8.94, 5.547, 10.431], [4.536, 1.378, 9.006], [9.944, 0.983, 7.299], [3.575, 8.362, 7.631], [6.604, 7.145, 13.379], [6.461, 5.6, 6.353], [2.934, 3.024, 13.847], [6.073, 9.755, 7.024], [5.001, 1.403, 13.06], [9.519, 5.755, 8.918], [6.605, 8.215, 6.872], [3.15, 3.108, 7.389], [6.627, 10.364, 8.44], [1.504, 2.949, 9.318], [10.481, 7.232, 7.027], [4.795, 1.284, 21.813], [10.066, 7.83, 19.851], [1.293, 8.005, 23.202], [1.29, 9.259, 21.619], [8.143, 7.633, 18.057], [6.541, 5.421, 22.102], [5.525, 3.634, 15.358], [1.295, 6.534, 21.815], [6.541, 4.046, 23.572], [8.289, 9.261, 21.62], [10.042, 5.422, 22.102], [4.794, 2.754, 23.204], [3.025, 2.598, 19.571], [1.265, 3.775, 19.426], [9.826, 1.257, 18.073], [10.198, 10.441, 19.718], [8.292, 6.536, 21.812], [1.975, 10.043, 17.593], [6.546, 2.608, 19.908], [1.296, 4.008, 21.622], [6.625, 7.882, 19.988], [6.521, 10.363, 20.044], [3.252, 6.165, 17.901], [1.303, 9.024, 19.476], [3.16, 1.136, 18.134], [3.044, 1.606, 23.63], [3.042, 4.047, 23.581], [0.522, 8.104, 17.693], [8.265, 3.765, 19.501], [10.038, 1.607, 23.63], [3.044, 6.857, 23.63], [6.437, 5.205, 19.947], [1.223, 1.313, 14.694], [1.7, 3.026, 15.386], [8.075, 5.263, 18.116], [6.542, 9.297, 23.578], [8.293, 1.289, 21.804], [4.792, 6.536, 21.811], [2.986, 10.353, 19.95], [10.04, 0.171, 22.103], [4.785, 3.729, 19.582], [6.541, 6.855, 23.629], [10.042, 6.857, 23.628], [4.798, 9.26, 21.617], [4.79, 4.009, 21.621], [3.042, 0.171, 22.102], [2.964, 7.818, 19.257], [8.148, 2.404, 17.94], [1.291, 1.284, 21.819], [4.783, 8.872, 19.494], [4.794, 8.005, 23.202], [1.216, 2.322, 17.748], [3.043, 9.298, 23.571], [8.292, 2.755, 23.198], [6.566, 1.116, 18.492], [9.904, 3.595, 15.815], [8.292, 4.013, 21.616], [6.547, 1.604, 23.627], [8.292, 8.006, 23.203], [10.041, 4.049, 23.574], [6.545, 0.169, 22.102], [3.171, 5.124, 19.888], [1.265, 5.371, 18.155], [9.919, 6.437, 18.294], [8.354, 9.025, 19.539], [2.966, 4.575, 16.223], [1.292, 2.757, 23.206], [0.972, 9.193, 14.967], [3.043, 5.419, 22.107], [10.037, 9.298, 23.575], [10.106, 6.218, 16.076], [3.34, 2.035, 16.254], [9.968, 5.143, 19.936], [6.777, 6.556, 18.708], [4.411, 3.533, 16.469], [4.985, 2.353, 17.939], [4.818, 4.771, 17.823], [10.027, 2.69, 19.636], [9.785, 5.031, 14.982], [1.65, 8.666, 16.459], [2.872, 7.469, 16.413], [9.952, 0.396, 16.311], [5.183, 7.199, 18.15], [4.869, 10.324, 18.085], [8.152, 10.41, 18.12]]}, "run_times": ["melt and quench of 2 cells with the learned potential PET-MAD, 64 runs (157 atoms): 1,964 to 4,456 s each on 4 vCPUs (AMD EPYC, Intel Xeon).", "r²SCAN relaxation, 128 runs (157 atoms): 90 to 927 s each on 16 vCPUs (AMD EPYC, Intel Xeon).", "HSE06 single point, 4 runs (157 atoms): 409 to 701 s each on 16 vCPUs (AMD EPYC)."]}